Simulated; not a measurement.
{"formula": "La8Ir3AsTe4", "space_group": "R-3m", "property": "electric field gradients and quadrupole couplings", "method": {"name": "r²SCAN+rVV10", "program": "dft", "known_error": "These runs use the DFT code's usual PAW data, as the ground state did."}, "notes": ["The gradients are for atoms at rest. Vzz is the tensor's principal value of largest size. A coupling is the size of eQVzz/h, for the isotope's tabulated quadrupole moment Q (Stone, IAEA, INDC(NDS)-0833, 2021). A site's number counts its element's sites in the structure's order.", "Spin–orbit coupling is left out, which can move the gradients at and beside Ir and Te. In our tests it moved some heavy elements' by next to nothing, and Bi's in Bi₂Se₃ by over half.", "The gradients are those of the magnetic state, whose order, uneven filling of the orbitals or slight distortion can give a site a gradient or an asymmetry that the structure's symmetry forbids. Where it makes a site's atoms differ, the largest is given. An NQR line leaves out the hyperfine field of that order, which would split it."], "caution": "Some of these results are doubtful; see the notes after them.", "structure": {"cell": {"a": 8.651, "c": 22.64}, "sites": [["La", "6c", 0, 0, 0.2377], ["La", "18h", 0.1611, 0.8389, 0.0965], ["Ir", "9d", 0.5, 0, 0.5], ["As", "3b", 0, 0, 0.5], ["Te", "3a", 0, 0, 0], ["Te", "9e", 0.5, 0, 0]], "relaxed_in": "r²SCAN+rVV10", "starting_structure": "a calculated one from the Alexandria database"}, "values": {"sites": {"La1": {"Vzz_1e21_V_per_m2": -4.79, "asymmetry": 0.0, "isotope": "139La", "quadrupole_coupling_size_MHz": 23.8, "highest_NQR_line_MHz": 5.11}, "La2": {"Vzz_1e21_V_per_m2": -4.71, "asymmetry": 0.81, "isotope": "139La", "quadrupole_coupling_size_MHz": 23.5, "highest_NQR_line_MHz": 4.67}, "Ir": {"Vzz_1e21_V_per_m2": -12.2, "asymmetry": 0.42, "Vzz_axis": "at 81° to its shortest bond (to La)", "isotope": "191Ir", "quadrupole_coupling_size_MHz": 240, "highest_NQR_line_MHz": 123}, "As": {"Vzz_1e21_V_per_m2": 1.99, "asymmetry": 0.0, "isotope": "75As", "quadrupole_coupling_size_MHz": 15.0, "highest_NQR_line_MHz": 7.5}, "Te1": {"Vzz_1e21_V_per_m2": 2.36, "asymmetry": 0.0}, "Te2": {"Vzz_1e21_V_per_m2": -5.6, "asymmetry": 0.97}}}, "ground_state": {"method": "r²SCAN+rVV10", "program": "dft", "energy_above_hull_meV_per_atom": 33, "magnetic_order": "ferromagnetic", "kind_of_order_is_decided_in_this_method": false}, "notes_on_the_results": {"notes": ["At Ir, a coarser mesh of k-points changes the gradient by 6%.", "By Löwdin's projections in the DFT code, Ir's d orbitals hold 8.19 electrons, and dxy + dx²−y² − (dxz + dyz)/2 − dz² is −0.07, with z along the axis of Vzz. These counts move charge from anions to cations, so they compare only between sites with like neighbours, and to about 0.03 electron. A positive imbalance makes Vzz more positive, but uneven p orbitals, which aren't counted, often outweigh it.", "The gradient at Ir is less sure than the known error says.", "At La1, La2, As, Te1 and Te2, a coarser mesh of k-points may change the gradient by up to a quarter, or by 0.04 × 10²¹ V/m² where it is small.", "Where the asymmetry is near 1, Vzz's sign and axis say little.", "The remaining notes are on the crystal's structure and ground state.", "The magnetic order is undecided, since a rougher run with opposed spins, which are slight within the atomic spheres, ended near or below parallel spins and wasn't followed up. DFT often gives a metal weak moments that the real one lacks, so this one's may not be real."]}, "run_times": {"this_property": ["r²SCAN+rVV10 single point with electric field gradients (16 atoms, 432 k-points, spin-polarised): 3.7 min on 16 vCPUs (Intel Xeon).", "r²SCAN+rVV10 single point with electric field gradients on a coarser k-mesh as a check (16 atoms, 6×6×6 k-mesh, spin-polarised): 2.6 min on 4 vCPUs (Intel Xeon).", "r²SCAN+rVV10 single point (16 atoms, 448 k-points, spin-polarised): 1.8 min on 16 vCPUs (AMD EPYC).", "Together these used 99 vCPU-minutes."]}}